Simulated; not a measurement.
{"formula": "TiNi2Pt9", "space_group": "P4/mmm", "property": "electric field gradients and quadrupole couplings", "method": {"name": "r²SCAN", "program": "our DFT code", "known_error": "In our tests on 74 crystals, none a known magnet or with a U, 83 quadrupole couplings lay typically 10% from the measured ones, but small ones can be far off, and in four salts with nearly degenerate d orbitals Fe's Mössbauer splittings were mostly 1.6 to 3 times too large."}, "notes": ["The gradients are for atoms at rest. Vzz is the tensor's principal value of largest size. A coupling is the size of eQVzz/h, for the isotope's tabulated quadrupole moment Q (Stone, IAEA, INDC(NDS)-0833, 2021). A site's number counts its element's sites in the structure's order. The gradients are calculated with harder PAW data than usual, which can change the gradients at elements other than Pt by about a tenth.", "Spin–orbit coupling is left out, which can move the gradients at and beside Pt. In our tests it moved some heavy elements' by next to nothing, and Bi's in Bi₂Se₃ by over half.", "The gradients are those of the magnetic state, whose order, uneven filling of the orbitals or slight distortion can give a site a gradient or an asymmetry that the structure's symmetry forbids. Where it makes a site's atoms differ, the largest is given. An NQR line leaves out the hyperfine field of that order, which would split it.", "The remaining notes are on the crystal's structure and ground state.", "r²SCAN can give a metal moments that are too large, or that the real one lacks, and can choose the wrong order."], "caution": "Some of these results are doubtful; see the notes after them.", "values": {"sites": {"Ti": {"Vzz_1e21_V_per_m2": -0.55, "asymmetry": 0.0, "isotope": "49Ti", "quadrupole_coupling_size_MHz": 3.29, "highest_NQR_line_MHz": 0.706}, "Ni": {"Vzz_1e21_V_per_m2": null}}}, "structure": {"cell": {"a": 3.881, "c": 11.583}, "sites": [["Ti", "1a", 0, 0, 0], ["Ni", "2g", 0, 0, 0.3402], ["Pt", "1c", 0.5, 0.5, 0], ["Pt", "2e", 0, 0.5, 0.5], ["Pt", "2h", 0.5, 0.5, 0.3336], ["Pt", "4i", 0, 0.5, 0.1672]], "relaxed_in": "r²SCAN", "starting_structure": "a calculated one from the Alexandria database"}, "ground_state": {"method": "r²SCAN", "program": "our DFT code", "energy_above_hull_meV_per_atom": 27, "magnetic_order": "antiferromagnetic"}, "notes_on_the_results": {"notes": ["In 10²¹ V/m², Vzz comes out as −0.68 (asymmetry 0.00) at Ni. That isn't given as a value, since it changes much with the k-points.", "At Pt2, a coarser mesh of k-points changes the gradient by 10%.", "By Löwdin's projections, Pt1's d orbitals hold 8.93 electrons, and dxy + dx²−y² − (dxz + dyz)/2 − dz² is +0.03, with z along the axis of Vzz; Pt2's d orbitals hold 8.97 electrons, and dxy + dx²−y² − (dxz + dyz)/2 − dz² is +0.07, with z along the axis of Vzz; Pt4's d orbitals hold 8.95 electrons, and dxy + dx²−y² − (dxz + dyz)/2 − dz² is +0.06, with z along the axis of Vzz. These counts move charge from anions to cations, so they compare only between sites with like neighbours, and to about 0.03 electron. A positive imbalance makes Vzz more positive, but uneven p orbitals, which aren't counted, often outweigh it.", "The gradient at Pt1, Pt2, Pt3 and Pt4 is what is left of large parts that cancel. In our repeats of gradients over 0.3 × 10²¹ V/m² that passed our other checks, our DFT code's and VASP's sizes differed by over a quarter at 3 of 36 sites of Pd and 12 of 55 of Pt.", "At Ti, a coarser mesh of k-points may change the gradient by up to a quarter, or by 0.04 × 10²¹ V/m² where it is small."]}, "run_times": {"this_property": ["Our DFT code, r²SCAN single point with electric field gradients, 2 runs (24 atoms, spin-polarised, 800 eV cutoff): 96 s (243 k-points) and 3.4 min (512 k-points) on 16 vCPUs (AMD EPYC).", "Our DFT code, r²SCAN single point (24 atoms, 243 k-points, spin-polarised): 90 s on 16 vCPUs (AMD EPYC).", "Together these used 1.7 vCPU-hours."]}}